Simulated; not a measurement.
{"formula": "Yb(OH)2Cl", "space_group": "Pnma", "property": "orbital make-up of the electronic states", "method": {"name": "r²SCAN+rVV10, with Löwdin's projections of the states", "program": "our DFT code", "known_error": "In our tests on 61 crystals, our DFT code and VASP agreed within 0.05 eV on a centre and 1 point on a share nine times in ten, but another choice of orbitals often changes a share by 10 to 60% of itself, and typically moves a centre by 0.1 eV, or by 0.3 for an early metal's d and 0.7 for a metal's p."}, "notes": ["Our DFT code projects the states on free atoms' orbitals, made orthogonal by Löwdin's method, and our own script averages over energy, so counts and shares are approximate.", "A shell's centre is the mean energy of the middle 80% of its filled states, over all its element's atoms, and its marks are the means around their 10% and 90% points. Its count includes its share of the bonds, so a formally empty shell has one too.", "What a shell has below the lowest energy that is counted, as in the 2s bands of N, O and F, is left out, so its count can be short.", "Energies are from the valence-band top, and states are counted down to −12 eV. A shell may have gaps between its marks, so its centre is a mean and needn't be a level. Weight in a distant band can pull a mark far out, and the centre too.", "The shares of the highest filled and the lowest empty state are means over any states that are degenerate with them. Those within 0.3 eV can differ, since a flatter band nearby can outweigh that state.", "The rest of the states lies in shells that aren't named, such as most elements' outer s, or in no orbital, as between the atoms. Most metals' empty p shells aren't projected on, so their neighbours' counts and shares take in part of that weight.", "The d shell of Yb is wide enough to take in part of the neighbours' states, so its weight in the filled states can be too high.", "These states are calculated without spin–orbit coupling, which would split Yb 4f.", "The remaining notes are on the crystal's structure and ground state.", "r²SCAN binds trivalent Yb too weakly, by about 0.6 eV for each Yb atom beyond its usual error, and divalent YbCl₂ by 0.4, in our tests against measurement. It also puts Yb's filled 4f levels too high, which narrows the gap of a compound of divalent Yb or closes it.", "Beside the open 4f shell of trivalent Ce, Eu or Yb, the gap in r²SCAN+rVV10 usually opens at the 4f levels, and was 4 to 8 times too narrow in our tests on five oxides.", "r²SCAN+rVV10 can choose the wrong magnetic order, or give one to a crystal that really has none."], "structure": {"cell": {"a": 12.559, "b": 3.53, "c": 6.11}, "sites": [["Yb", "4c", 0.0546, 0.25, 0.2515], ["O", "4c", 0.0453, 0.25, 0.8678], ["O", "4c", 0.4185, 0.25, 1.0014], ["H", "4c", 0.1165, 0.25, 0.8063], ["H", "4c", 0.3453, 0.25, 0.0515], ["Cl", "4c", 0.2869, 0.25, 0.6054]], "relaxed_in": "r²SCAN+rVV10", "starting_structure": "a calculated one from the Materials Project"}, "values": {"filled_shells": {"Yb 5d": {"electrons_per_atom": 1.2, "centre_eV": -3.11, "lower_mark_eV": -6.0, "upper_mark_eV": -1.1}, "Yb 4f": {"electrons_per_atom": 13.0, "centre_eV": -1.51, "lower_mark_eV": -2.6, "upper_mark_eV": -0.5}, "O 2p": {"electrons_per_atom": 5.0, "centre_eV": -3.05, "lower_mark_eV": -6.0, "upper_mark_eV": -0.9}, "H 1s": {"electrons_per_atom": 0.3, "centre_eV": -5.7, "lower_mark_eV": -6.4, "upper_mark_eV": -3.6}, "Cl 3p": {"electrons_per_atom": 5.5, "centre_eV": -1.45, "lower_mark_eV": -3.0, "upper_mark_eV": -0.4}}, "shares_within_0.3_eV_of_the_valence_band_top_percent": {"Cl 3p": 51, "O 2p": 25, "Yb 4f": 22, "Yb 5d": 1, "the rest": 1}, "shares_within_0.3_eV_of_the_conduction_band_bottom_percent": {"Yb 4f": 92, "O 2p": 6, "Cl 3p": 1, "Yb 5d": 1, "the rest": 1}, "shares_of_the_highest_filled_state_percent": {"Cl 3p": 66, "O 2p": 27, "Yb 4f": 5, "Yb 5d": 1, "the rest": 1}, "shares_of_the_lowest_empty_state_percent": {"Yb 4f": 94, "O 2p": 4, "Yb 5d": 1}}, "ground_state": {"method": "r²SCAN+rVV10", "program": "our DFT code", "energy_above_hull_meV_per_atom": 0, "magnetic_order": "antiferromagnetic"}, "run_times": {"this_property": ["Our DFT code, r²SCAN+rVV10 single point with density of states (24 atoms, 120 k-points, 720-point k-mesh for the density of states, spin-polarised): 3.8 min on 16 vCPUs (AMD EPYC)."]}}